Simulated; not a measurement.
{"formula": "YAg(SO4)2", "space_group": "R-3", "property": "effective masses", "method": {"name": "r²SCAN without spin–orbit coupling or phonons, as the bare bands' conductivity masses, averaged over each edge's carriers at 300 K", "program": "The DFT code and BoltzTraP2 26.3.1", "known_error": "We have no test on bands as narrow as its holes', whose masses depend strongly on the functional, and whose real carriers often hop as small polarons, while in our tests the electrons' masses of 12 semiconductors were 8% off HSE06's."}, "notes": ["A carrier's mass is the harmonic mean over directions.", "The distance to the next band is the least at one k-point, among the states within 0.1 eV of the edge.", "Coordinates of k are in the reciprocal axes of the conventional cell.", "The remaining notes are on the crystal's structure and ground state.", "r²SCAN puts Cu's and Ag's filled d levels too high, so such a compound's gap is typically 0.8 to 1.5 eV too narrow, and can close."], "values": {"electron_mass_mₑ": 0.75, "electron_masses_by_direction_mₑ": {"in the ab plane": 0.67, "along c": 1.0}, "electron_density_of_states_mass_mₑ": 0.74, "effective_density_of_conduction_states_at_300_K_per_cm3": 1.6e+19, "conduction_bottom_at": "Γ", "distance_to_the_next_conduction_band_eV": 1.91, "hole_mass_mₑ": 10, "hole_masses_by_direction_mₑ": {"in the ab plane": 8.4, "along c": 18}, "hole_density_of_states_mass_mₑ": 22, "effective_density_of_valence_states_at_300_K_per_cm3": 2.5e+21, "valence_top_at": "zone-boundary point k = (0.5, 0, 0.5)", "distance_to_the_next_valence_band_eV": 0.0}, "structure": {"cell": {"a": 4.992, "c": 21.536}, "sites": [["Ag", "3a", 0, 0, 0], ["Y", "3b", 0, 0, 0.5], ["S", "6c", 0, 0, 0.2542], ["O", "6c", 0, 0, 0.3213], ["O", "18f", -0.0016, 0.2783, 0.2292]], "relaxed_in": "r²SCAN", "starting_structure": "a calculated one from the Alexandria database"}, "ground_state": {"method": "r²SCAN", "program": "dft", "energy_above_hull_meV_per_atom": 51, "magnetic_order": "none"}, "notes_on_the_results": {"notes": ["The remaining notes are on the crystal's structure and ground state.", "The crystal lies 51 meV per atom above another structure of this formula, one built by analogy with a form of NaErS₂O₈, in space group P2_1/m."]}, "run_times": {"this_property": ["r²SCAN single point with band energies (12 atoms, 81 k-points, bands at 58 k-points): 10 s on 4 vCPUs (AMD EPYC).", "r²SCAN single point with band energies, 4 runs (12 atoms, 81 k-points): from 8 s (bands at 266 k-points) to 11 s (bands at 320 k-points) on 16 vCPUs (AMD EPYC), summing to 39 s.", "BoltzTraP2, band interpolation and Boltzmann transport (12 atoms, 8 bands, 577 irreducible k-points): 9 s on 4 vCPUs (AMD EPYC).", "Together these used 12 vCPU-minutes."]}}